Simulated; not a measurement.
{"formula": "Pb2CoPoO6", "space_group": "P-1", "property": "magnetic ground state among collinear orders", "method": {"name": "r²SCAN+U (U = 2.3 eV on Co)", "program": "dft", "known_error": "On oxides and halides with a U in our tests, it told rightly whether a magnet has a net moment or is an antiferromagnet in 158 of 184, missed measured ordered moments by 0.3 μB on average, and gave an order to 10 of 11 that really have none."}, "notes": ["The moments are spins alone, and a site's is that within a sphere whose radius is about 0.4 of its atom's shortest bond.", "The values with spin–orbit coupling rest on a further run, with no atom moved and the spins started along c. All the others leave it out.", "The crystal's structure is within 0.1 Å of space group C2/m.", "Nearly all the compounds of Po from which the hull is built are copies of like elements' compounds, so a missing competing phase is likelier than usual.", "In our tests on oxides, the gap in r²SCAN with a U missed measured ones by 0.5 eV on average, and was about as often too wide as too narrow.", "With a U, an order of the d orbitals can distort a crystal far more than it really does."], "caution": "Some of these results are doubtful; see the notes after them.", "structure": {"cell": {"a": 5.754, "b": 5.766, "c": 5.767, "alpha": 119.96, "beta": 118.75, "gamma": 91.01}, "sites": [["Pb", "2i", 0.2336, 0.7504, 0.4843], ["Co", "1a", 0, 0, 0], ["Po", "1e", 0.5, 0.5, 0], ["O", "2i", 0.2055, 0.7018, 0.9975], ["O", "2i", 0.2137, 0.2033, 0.5045], ["O", "2i", 0.3238, 0.2485, 0.0695]], "relaxed_in": "r²SCAN+U (U = 2.3 eV on Co)", "starting_structure": "a guess, made by putting other elements into another crystal's structure, with its cell estimated from like compounds, by learned potentials and a fit to DFT's volumes"}, "values": {"magnetic_order": "antiferromagnetic", "kind_of_order_is_decided_in_this_method": true, "net_moment_μB_per_formula_unit": 0.0, "site_moments_μB": {"Co": [2.56, -2.56]}, "with_spin_orbit": {"sizes_of_spin_moments_μB": {"Co": 2.55}}, "without_it_on_the_same_k_points": {"sizes_of_spin_moments_μB": {"Co": 2.56}}, "list_of_orders": [{"order": "the ground state's order (spins opposed in 3/5 of the Co–Co pairs at 5.77 Å and all at 5.89 Å)", "energy_meV_per_magnetic_atom": -30}, {"order": "spins opposed in 4/5 of the Co–Co pairs at 5.77 Å and none at 5.89 Å", "energy_meV_per_magnetic_atom": -26}, {"order": "spins opposed in 3/5 of the Co–Co pairs at 5.77 Å and none at 5.89 Å", "energy_meV_per_magnetic_atom": -17.4}, {"order": "spins opposed in 2/5 of the Co–Co pairs at 5.77 Å and all at 5.89 Å", "energy_meV_per_magnetic_atom": -13.1}, {"order": "parallel spins", "energy_meV_per_magnetic_atom": 0}]}, "ground_state": {"method": "r²SCAN+U", "program": "dft", "energy_above_hull_meV_per_atom": 141}, "notes_on_the_results": {"notes": ["By their coarse meshes of k-points, the list's energies can be several meV off.", "The crystal's relaxation began in space group R-3 with 10 atoms in the primitive cell, and didn't keep that symmetry.", "Spins are opposed in 3/5 of the Co–Co pairs at 5.77 Å and in all at 5.87 Å. The spins form alternating (1 −1 0) layers, 4.1 Å apart.", "This is the lowest state found from nine collinear starts. The list's distances and energies, per Co, are from rougher runs with fewer k-points, on the structure relaxed from parallel spins. With the two compared states relaxed and with the full k-points, this state lies 32 meV per Co below parallel spins. The list leaves out further states, from −12.1 up.", "The electrons with a U may settle in several states, and this is the lowest that a search found in this cell. The orbitals with a U have less symmetry than the starting structure, and the atoms were free to follow."]}}